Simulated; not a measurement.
{"material": "Pb(111) on LaScO₃(010) (orthorhombic perovskite structure)", "family": "metal films on oxides and halides", "design": {"metal": "Pb(111)", "substrate": "LaScO3(010)"}, "interface": "Pb(111) on LaScO₃(010) (orthorhombic perovskite structure)", "metal_structure": "fcc", "model": "A clean film on a clean face, at 0 K. It is strained to a common cell with at least six of its atoms to a layer, and never to a smaller one or a multiple of that, even where the two lattices match, so it usually meets the face at many different sites. The work of adhesion is the work to part them, or twice the metal's surface energy if that is less. The contact angle follows from it by the Young–Dupré equation.", "method": "r²SCAN+rVV10 with PAW at 450 eV, in the DFT code. The learned potential PET-MAD searched for the face's reconstruction and the film's placing, and DFT relaxed the lowest that it found, with the ceramic's lower half held and the film's outer layers rigid. There is no dipole correction. The ceramic's surface energy is that of the lowest reconstruction that PET-MAD found in short searches of the face's smallest cell and of larger ones, by r²SCAN+rVV10, with its own PAW datasets and a smooth cutoff centred on 540 eV. It was relaxed on the slab's top, and the underside's share was taken off, so that the value is for a slab with it on both faces. A longer search might lower it. Each material's crystal, the ceramic's surface energy, the metal's and an insulator's band edges were calculated once beforehand, and aren't among this design's timed runs. The crystals and edges are from the DFT code, and a surface energy whose method isn't given above is from the DFT code.", "check_against_measurements": {"summary": "The work of adhesion was compared with published wetting, mostly read at second hand (Harding 1970, Ogino 1973, Li 1992, Gladkikh 2015, and others). Nearly all is of liquid drops, whose works were divided by 0.78, the median ratio of the liquids' measured tensions to the calculated surface energies. On 46 pairs, changes were 0.73 J/m² off, against 0.84 for predicting none, but changes of substrate alone were no better than predicting none, and Fe, Co and Ni on silica came out about 1 J/m² too low. So the least change is supported only for a change of metal. A single contact angle, fitted to all pairs, does better, at 0.60. Pairs that reacted in the laboratory were left out, though some are allowed here, such as Ti on MgO. The angle was not scored, and the height and the barrier are unchecked. Three pairs that were found later, on Y₂O₃ and BaTiO₃, were missed by 0.4 to 0.6 J/m², and leave those figures nearly as they are. Only 16 of the listed crystals were compared, so the rest are unchecked, as are films of Sb, Bi and compounds.", "properties": {"work of adhesion": {"bar": "missed, with an error in a change of 0.73 J/m² where at most 0.45 was allowed, and 73% of signs right where 80% were needed", "least_change_taken_as_resolved": "0.8 J/m²"}}, "failed": {"a work of adhesion's change between two substrates": "an error in a change of 0.68 J/m², against a bar of 0.45 and 0.60 for predicting no change"}}, "warnings": ["This face is polar, so half of its outermost plane was moved to the slab's other side. A real one may be compensated otherwise."], "caution": "Some of these results are doubtful; see the notes after them.", "work_of_adhesion_J_per_m2": null, "work_to_part_J_per_m2": null, "work_to_part_before_sides_relax_J_per_m2": null, "work_to_part_by_PET_MAD_J_per_m2": null, "given_back_as_sides_relax_J_per_m2": null, "contact_angle_degrees": null, "metal_surface_energy_J_per_m2": 0.47, "ceramic_surface_energy_mean_of_both_faces_J_per_m2": 1.75, "first_layer_above_highest_ceramic_atom_angstrom": 2.14, "first_layer_to_nearest_ceramic_atom": {"Pb–Sc": {"least_angstrom": 2.98, "mean_angstrom": 3.43, "film_atoms": 10, "film_atoms_near_the_least": 5, "near_means_within_angstrom": 0.35}, "Pb–O": {"least_angstrom": 2.31, "mean_angstrom": 3.35, "film_atoms": 10, "film_atoms_near_the_least": 3, "near_means_within_angstrom": 0.35}, "Pb–La": {"least_angstrom": 3.8, "mean_angstrom": 4.51, "film_atoms": 10, "film_atoms_near_the_least": 4, "near_means_within_angstrom": 0.35}}, "in_the_top_angstrom_of_a_cell_of_the_bare_face": "1 Sc and 2 O, for the reconstruction under the film", "area_angstrom2": 98.2, "film_principal_strains": [-0.0298, -0.0481], "angle_as_laid_between_film_shortest_in_plane_bond_and_face_shortest_repeat_degrees": 0.0, "k_mesh": [5, 2, 1], "electron_barrier_with_HSE06_edges_eV": null, "ceramic_HSE06_gap_on_its_mesh_eV": 5.86, "barrier_range_over_the_middle_atoms_eV": null, "barrier_definition": "The bulk's HSE06 conduction edge, lined up on the electrostatic potential at the slab's middle atoms, less the slab's r²SCAN+rVV10 Fermi level. The range is the span of those atoms' line-ups. That span is between single sites of a thin, relaxed slab, and isn't the mean's error. In 173 test designs the innermost atoms alone moved the mean by at most about 0.25 eV.", "bulk_HSE06_and_r2SCAN_edges_seconds_on_16_CPUs": 309, "crystals": ["LaScO₃ is indexed in Pnma, with a = 5.776 Å, b = 8.071 Å, c = 5.665 Å, as DFT relaxed it. It started from the Crystallography Open Database's entry 1532823, which PET-MAD relaxed first."], "structure_relaxed_by_PET_MAD": {"cell_angstrom": [[0.0, 5.776, 0.0], [-16.994, 0.0, 0.0], [0.0, 0.0, 38.788]], "elements": ["Sc", "Sc", "Sc", "O", "O", "O", "O", "O", "O", "La", "La", "La", "La", "La", "La", "O", "O", "O", "O", "O", "O", "O", "O", "O", "O", "O", "O", "Sc", "Sc", "Sc", "Sc", "Sc", "Sc", "O", "O", "O", "O", "O", "O", "La", "La", "La", "La", "La", "La", "O", "O", "O", "O", "O", "O", "O", "O", "O", "O", "O", "O", "Sc", "Sc", "Sc", "Sc", "Sc", "Sc", "O", "O", "O", "O", "O", "O", "La", "La", "La", "La", "La", "La", "O", "O", "O", "O", "O", "O", "O", "O", "O", "O", "O", "O", "Sc", "Sc", "Sc", "Sc", "Sc", "Sc", "O", "O", "O", "O", "O", "O", "La", "La", "La", "La", "La", "La", "O", "O", "O", "O", "O", "O", "O", "O", "O", "O", "O", "O", "Sc", "Sc", "Sc", "Pb", "Pb", "Pb", "Pb", "Pb", "Pb", "Pb", "Pb", "Pb", "Pb", "Pb", "Pb", "Pb", "Pb", "Pb", "Pb", "Pb", "Pb", "Pb", "Pb", "Pb", "Pb", "Pb", "Pb", "Pb", "Pb", "Pb", "Pb", "Pb", "Pb", "Pb", "Pb", "Pb", "Pb", "Pb", "Pb", "Pb", "Pb", "Pb", "Pb"], "positions_angstrom": [[-8.589, 2.979, 5.5], [-2.924, 2.979, 5.5], [-14.254, 2.979, 5.5], [-9.936, 1.767, 5.837], [-4.271, 1.767, 5.837], [-15.6, 1.767, 5.837], [-9.547, 4.508, 5.894], [-3.883, 4.508, 5.894], [-15.212, 4.508, 5.894], [-8.633, 0.258, 7.429], [-2.969, 0.258, 7.429], [-14.298, 0.258, 7.429], [-11.15, 3.242, 7.424], [-5.485, 3.242, 7.424], [-16.814, 3.242, 7.424], [-7.783, 2.675, 7.278], [-2.118, 2.675, 7.278], [-13.447, 2.675, 7.278], [-6.37, 5.476, 7.501], [-0.705, 5.476, 7.501], [-12.034, 5.476, 7.501], [-9.67, 4.567, 9.017], [-4.006, 4.567, 9.017], [-15.335, 4.567, 9.017], [-10.138, 1.709, 8.992], [-4.473, 1.709, 8.992], [-15.802, 1.709, 8.992], [-8.462, 2.889, 9.463], [-2.798, 2.889, 9.463], [-14.127, 2.889, 9.463], [-11.384, 0.015, 9.402], [-5.719, 0.015, 9.402], [-0.055, 0.015, 9.402], [-7.339, 1.208, 9.883], [-1.674, 1.208, 9.883], [-13.004, 1.208, 9.883], [-6.839, 4.072, 9.923], [-1.174, 4.072, 9.923], [-12.503, 4.072, 9.923], [-8.449, 5.53, 11.47], [-2.785, 5.53, 11.47], [-14.114, 5.53, 11.47], [-5.719, 2.636, 11.471], [-0.055, 2.636, 11.471], [-11.384, 2.636, 11.471], [-9.04, 3.058, 11.447], [-3.376, 3.058, 11.447], [-14.705, 3.058, 11.447], [-10.779, 0.185, 11.461], [-5.114, 0.185, 11.461], [-16.444, 0.185, 11.461], [-6.822, 4.068, 13.063], [-1.158, 4.068, 13.063], [-12.487, 4.068, 13.063], [-7.339, 1.18, 13.063], [-1.675, 1.18, 13.063], [-13.004, 1.18, 13.063], [-11.329, 0.0, 13.481], [-5.665, 0.0, 13.481], [0.0, 0.0, 13.481], [-8.497, 2.888, 13.481], [-2.832, 2.888, 13.481], [-14.161, 2.888, 13.481], [-10.161, 1.69, 13.926], [-4.498, 1.692, 13.93], [-15.827, 1.69, 13.93], [-9.663, 4.579, 13.91], [-3.998, 4.579, 13.916], [-15.328, 4.58, 13.911], [-8.558, 0.248, 15.475], [-2.888, 0.248, 15.492], [-14.231, 0.244, 15.496], [-11.28, 3.128, 15.486], [-5.602, 3.128, 15.496], [-16.934, 3.13, 15.495], [-7.934, 2.682, 15.504], [-2.279, 2.681, 15.523], [-13.603, 2.674, 15.511], [-6.205, 5.582, 15.524], [-0.555, 5.583, 15.531], [-11.881, 5.579, 15.521], [-9.647, 4.607, 17.078], [-3.986, 4.607, 17.09], [-15.349, 4.581, 17.044], [-10.171, 1.683, 17.087], [-4.514, 1.693, 17.134], [-15.85, 1.686, 17.124], [-8.526, 2.868, 17.537], [-2.85, 2.875, 17.572], [-14.19, 2.882, 17.556], [-11.324, 5.773, 17.503], [-5.64, 5.773, 17.498], [-16.978, 5.767, 17.524], [-7.295, 1.191, 17.958], [-1.646, 1.178, 18.012], [-12.973, 1.182, 18.008], [-6.812, 4.086, 17.947], [-1.164, 4.094, 17.992], [-12.491, 4.098, 17.954], [-8.376, 5.446, 19.459], [-2.726, 5.446, 19.576], [-14.006, 5.43, 19.622], [-5.748, 2.645, 19.517], [-0.045, 2.644, 19.518], [-11.426, 2.627, 19.508], [-9.147, 3.15, 19.477], [-3.513, 3.169, 19.501], [-14.813, 3.194, 19.468], [-10.631, 0.199, 19.676], [-5.048, 0.174, 19.766], [-16.313, 0.173, 19.74], [-6.892, 4.136, 21.067], [-1.162, 4.156, 21.075], [-12.389, 4.154, 21.048], [-7.219, 1.226, 21.078], [-1.435, 1.228, 21.102], [-12.695, 1.223, 21.175], [-11.372, 5.678, 21.536], [-5.899, 5.687, 21.585], [-0.114, 5.683, 21.58], [-5.705, 8.437, 24.305], [-3.977, 5.594, 23.986], [-8.35, 8.534, 22.398], [-7.494, 5.648, 24.628], [-12.525, 8.485, 23.172], [-10.699, 5.661, 24.511], [-16.096, 8.313, 24.002], [-14.458, 5.465, 23.621], [-19.232, 8.517, 22.677], [-17.799, 5.521, 24.696], [-4.804, 4.396, 27.038], [-3.092, 7.221, 26.614], [-8.31, 4.256, 27.413], [-6.548, 7.215, 27.369], [-11.762, 4.2, 27.227], [-10.033, 7.113, 27.28], [-15.071, 4.24, 26.658], [-13.347, 7.038, 26.278], [-18.459, 4.271, 27.542], [-16.658, 7.164, 27.382], [-4.792, 6.375, 30.428], [-3.092, 3.487, 30.428], [-8.19, 6.375, 30.428], [-6.491, 3.487, 30.428], [-11.589, 6.375, 30.428], [-9.89, 3.487, 30.428], [-14.988, 6.375, 30.428], [-13.288, 3.487, 30.428], [-18.386, 6.375, 30.428], [-16.687, 3.487, 30.428], [-4.792, 8.3, 33.288], [-3.092, 5.412, 33.288], [-8.19, 8.3, 33.288], [-6.491, 5.412, 33.288], [-11.589, 8.3, 33.288], [-9.89, 5.412, 33.288], [-14.988, 8.3, 33.288], [-13.288, 5.412, 33.288], [-18.387, 8.3, 33.288], [-16.687, 5.412, 33.288]]}, "structure_relaxed_by_DFT": {"cell_angstrom": [[0.0, 5.776, 0.0], [-16.994, 0.0, 0.0], [0.0, 0.0, 38.788]], "elements": ["Sc", "Sc", "Sc", "O", "O", "O", "O", "O", "O", "La", "La", "La", "La", "La", "La", "O", "O", "O", "O", "O", "O", "O", "O", "O", "O", "O", "O", "Sc", "Sc", "Sc", "Sc", "Sc", "Sc", "O", "O", "O", "O", "O", "O", "La", "La", "La", "La", "La", "La", "O", "O", "O", "O", "O", "O", "O", "O", "O", "O", "O", "O", "Sc", "Sc", "Sc", "Sc", "Sc", "Sc", "O", "O", "O", "O", "O", "O", "La", "La", "La", "La", "La", "La", "O", "O", "O", "O", "O", "O", "O", "O", "O", "O", "O", "O", "Sc", "Sc", "Sc", "Sc", "Sc", "Sc", "O", "O", "O", "O", "O", "O", "La", "La", "La", "La", "La", "La", "O", "O", "O", "O", "O", "O", "O", "O", "O", "O", "O", "O", "Sc", "Sc", "Sc", "Pb", "Pb", "Pb", "Pb", "Pb", "Pb", "Pb", "Pb", "Pb", "Pb", "Pb", "Pb", "Pb", "Pb", "Pb", "Pb", "Pb", "Pb", "Pb", "Pb", "Pb", "Pb", "Pb", "Pb", "Pb", "Pb", "Pb", "Pb", "Pb", "Pb", "Pb", "Pb", "Pb", "Pb", "Pb", "Pb", "Pb", "Pb", "Pb", "Pb"], "positions_angstrom": [[-8.589, 2.979, 5.5], [-2.924, 2.979, 5.5], [-14.254, 2.979, 5.5], [-9.936, 1.767, 5.837], [-4.271, 1.767, 5.837], [-15.6, 1.767, 5.837], [-9.547, 4.508, 5.894], [-3.883, 4.508, 5.894], [-15.212, 4.508, 5.894], [-8.633, 0.258, 7.429], [-2.969, 0.258, 7.429], [-14.298, 0.258, 7.429], [-11.15, 3.242, 7.424], [-5.485, 3.242, 7.424], [-16.814, 3.242, 7.424], [-7.783, 2.675, 7.278], [-2.118, 2.675, 7.278], [-13.447, 2.675, 7.278], [-6.37, 5.476, 7.501], [-0.705, 5.476, 7.501], [-12.034, 5.476, 7.501], [-9.67, 4.567, 9.017], [-4.006, 4.567, 9.017], [-15.335, 4.567, 9.017], [-10.138, 1.709, 8.992], [-4.473, 1.709, 8.992], [-15.802, 1.709, 8.992], [-8.462, 2.889, 9.463], [-2.798, 2.889, 9.463], [-14.127, 2.889, 9.463], [-11.384, 0.015, 9.402], [-5.719, 0.015, 9.402], [-0.055, 0.015, 9.402], [-7.339, 1.208, 9.883], [-1.674, 1.208, 9.883], [-13.004, 1.208, 9.883], [-6.839, 4.072, 9.923], [-1.174, 4.072, 9.923], [-12.503, 4.072, 9.923], [-8.449, 5.53, 11.47], [-2.785, 5.53, 11.47], [-14.114, 5.53, 11.47], [-5.719, 2.636, 11.471], [-0.055, 2.636, 11.471], [-11.384, 2.636, 11.471], [-9.04, 3.058, 11.447], [-3.376, 3.058, 11.447], [-14.705, 3.058, 11.447], [-10.779, 0.185, 11.461], [-5.114, 0.185, 11.461], [-16.444, 0.185, 11.461], [-6.822, 4.068, 13.063], [-1.158, 4.068, 13.063], [-12.487, 4.068, 13.063], [-7.339, 1.18, 13.063], [-1.675, 1.18, 13.063], [-13.004, 1.18, 13.063], [-11.329, 0.0, 13.481], [-5.665, 0.0, 13.481], [0.0, 0.0, 13.481], [-8.497, 2.888, 13.481], [-2.832, 2.888, 13.481], [-14.161, 2.888, 13.481], [-10.169, 1.71, 13.901], [-4.508, 1.713, 13.906], [-15.839, 1.711, 13.905], [-9.655, 4.596, 13.888], [-3.988, 4.598, 13.893], [-15.321, 4.598, 13.889], [-8.543, 0.254, 15.476], [-2.884, 0.256, 15.501], [-14.225, 0.252, 15.498], [-11.29, 3.138, 15.482], [-5.604, 3.139, 15.501], [-16.946, 3.141, 15.494], [-7.942, 2.715, 15.495], [-2.292, 2.711, 15.517], [-13.619, 2.706, 15.498], [-6.19, 5.613, 15.52], [-0.548, 5.614, 15.526], [-11.872, 5.611, 15.509], [-9.645, 4.616, 17.073], [-3.988, 4.614, 17.086], [-15.346, 4.6, 17.049], [-10.174, 1.7, 17.086], [-4.514, 1.708, 17.144], [-15.856, 1.702, 17.119], [-8.528, 2.874, 17.534], [-2.856, 2.886, 17.584], [-14.201, 2.886, 17.551], [-11.317, 5.78, 17.495], [-5.628, 5.781, 17.511], [-16.978, 5.776, 17.531], [-7.302, 1.188, 17.918], [-1.656, 1.178, 17.999], [-12.985, 1.175, 17.959], [-6.818, 4.087, 17.919], [-1.171, 4.098, 17.967], [-12.497, 4.095, 17.906], [-8.38, 5.465, 19.433], [-2.722, 5.468, 19.594], [-14.017, 5.447, 19.578], [-5.749, 2.66, 19.507], [-0.053, 2.654, 19.509], [-11.423, 2.644, 19.472], [-9.151, 3.142, 19.468], [-3.514, 3.181, 19.502], [-14.824, 3.19, 19.453], [-10.65, 0.19, 19.628], [-5.057, 0.175, 19.738], [-16.318, 0.178, 19.704], [-6.937, 4.164, 21.03], [-1.145, 4.179, 21.075], [-12.416, 4.162, 21.008], [-7.232, 1.252, 21.036], [-1.406, 1.246, 21.115], [-12.708, 1.243, 21.106], [-11.39, 5.696, 21.476], [-5.92, 5.702, 21.558], [-0.072, 5.698, 21.564], [-5.595, 8.468, 24.088], [-3.903, 5.646, 23.883], [-8.373, 8.547, 22.342], [-7.509, 5.7, 24.423], [-12.577, 8.506, 23.094], [-10.748, 5.713, 24.39], [-15.985, 8.369, 23.947], [-14.408, 5.508, 23.562], [-19.138, 8.538, 22.719], [-17.759, 5.573, 24.606], [-4.824, 4.417, 26.782], [-3.13, 7.286, 26.565], [-8.276, 4.389, 27.196], [-6.558, 7.339, 27.101], [-11.754, 4.296, 27.143], [-10.005, 7.318, 26.988], [-15.049, 4.355, 26.588], [-13.352, 7.167, 26.22], [-18.516, 4.326, 27.368], [-16.714, 7.318, 27.157], [-4.834, 6.284, 30.122], [-3.134, 3.396, 30.122], [-8.233, 6.284, 30.122], [-6.533, 3.396, 30.122], [-11.631, 6.284, 30.122], [-9.932, 3.396, 30.122], [-15.03, 6.284, 30.122], [-13.331, 3.396, 30.122], [-18.429, 6.284, 30.122], [-16.729, 3.396, 30.122], [-4.834, 8.209, 32.982], [-3.134, 5.321, 32.982], [-8.233, 8.209, 32.982], [-6.533, 5.321, 32.982], [-11.631, 8.209, 32.982], [-9.932, 5.321, 32.982], [-15.03, 8.209, 32.982], [-13.331, 5.321, 32.982], [-18.429, 8.209, 32.982], [-16.73, 5.321, 32.982]]}, "notes_on_the_results": {"warnings": ["The first layer has been pulled out of shape. For 1 of its 10 Pb, the nearest atom of the film's other layers is 5.08 Å away, against 3.45 Å as it was laid. Parting the film just behind that layer wasn't calculated.", "The film wasn't laid on the reconstruction whose surface energy is given, but on a costlier one. On the lower one its height, its structure and any barrier could differ a good deal.", "In every placing that PET-MAD tried, some atom left its layer, so this interface is not abrupt."], "why_null": "Values of work_of_adhesion_J_per_m2, work_to_part_J_per_m2, work_to_part_before_sides_relax_J_per_m2, work_to_part_by_PET_MAD_J_per_m2, given_back_as_sides_relax_J_per_m2, contact_angle_degrees, electron_barrier_with_HSE06_edges_eV and barrier_range_over_the_middle_atoms_eV that aren't known to be sound are left out."}, "run_times": ["search of a film's placings with PET-MAD (160 atoms): 182 s on 16 vCPUs (AMD EPYC).", "r²SCAN+rVV10 relaxation of a slab, 6 runs (40 to 160 atoms): 73 to 1,727 s each on 16 vCPUs (AMD EPYC, Intel Xeon).", "r²SCAN+rVV10 levels of a slab (160 atoms): 590 s on 16 vCPUs (Intel Xeon)."]}